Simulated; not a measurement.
{"material": "amorphous InTaO₄ on Si", "family": "amorphous insulators on silicon, germanium and other cubic channels", "design": {"channel": "Si", "host": "In", "guest": "Ta", "share": 0.5, "nitrogen": 0}, "what": "one periodic stack of amorphous InTaO₄ and Si(001), with two interfaces", "formula": "In19Ta19O92Si88", "method": "A stack is periodic, with two abrupt interfaces on Si(001), and has no native oxide, interlayer, hydrogen or fixed charge. The insulator has just enough extra anions to take the electrons of the faces' cut bonds. The insulator was melted and quenched between the faces by the learned potential PET-MAD, with every mass set to 25 u, under restraints that keep the channel whole, its back bonds free of anions, the anions apart and the film unpolarised. Then r²SCAN relaxed it for up to about eight steps at one k-point, with the channel's inner planes held, and lined up the two sides by the potentials at their atoms. The insulator's edges are medians over 6 cells of the glass alone, which PET-MAD quenched and r²SCAN relaxed. They are from PBE0 with 1/ε∞ of exact exchange, in one snapshot of PET-MAD's zero-point and 300 K vibrations. The channel's edges are HSE06's at r²SCAN's lattice, with the valence edge raised as spin–orbit coupling raises r²SCAN's. The code is our DFT code, but for the channel's lattice and spin–orbit shift and the glass's ε∞, which are VASP's.", "check_against_measurements": {"summary": "This method failed its check, against internal photoemission from one group on 12 channels and photoemission from seven groups on silicon. Between channels, a change in the insulator's conduction edge over the channel's valence edge was 0.68 eV off (root mean square), where 0.5 was allowed and predicting no change gives 0.70. A change of insulator was 0.69 eV off for electrons, against 0.64, and 0.87 for holes, against 0.92. Without silica, both were about twice as far off as predicting no change. Against internal photoemission, the conduction edges of insulators other than silica lay 0.5 eV too low on silicon, on average, and 0.5 eV too high on germanium. Barriers for holes were 0.7 eV too high on average, and Al₂O₃'s and HfO₂'s on silicon 0.9 to 2.3 eV too high. Nine of the alloy channels weren't compared, SiGe among them. The channel's gap, which the barrier for electrons subtracts, is unchecked, as are the density, the permittivity and the bonds.", "properties": {}}, "caveats": ["The potential feels no long-range field, and it sets where the ions near the interface end up, and so the interface's dipole. Melting eight pairs again in r²SCAN moved their mean barriers by up to 0.7 eV, and the standard errors leave that out.", "A stack has a gap if r²SCAN gives it over 0.3 eV at its one k-point. The others are averaged in, and the mean is unsound if they are the majority.", "By our own rule, a cell is partly crystallised if its cations' strongest Bragg peak is over half a perfect crystal's. Glassy ones have 0.15 to 0.4 of it, and some lie between.", "The hybrid's gaps of these glasses can miss those of real films by about 2 eV either way. Silica's is 9.9 eV against a measured 8.9 (Afanas'ev and Stesmans, 2000)."], "against_photoemission": "This very pair wasn't compared. In the check's Ta₂O₅ on Si, the barrier for holes is 0.53 eV above one group's measured value. This design may miss by another amount.", "this_stack": {"electron_barrier_ev": 0.725, "hole_barrier_ev": 2.873, "r2scan_gap_at_one_k_point_ev": 0.232}, "mean_of_all_stacks": {"electron_barrier_ev": 0.303, "hole_barrier_ev": 3.295, "percent_with_a_gap": 60.0}, "partly_crystallised": false, "strongest_bragg_peak_of_the_cations": 0.213, "mean_atom_of_the_channel_faces": {"bonds_to_insulator_anions": 2.0, "bonds_to_insulator_cations": 0.0, "bonds_along_the_face": 0.0, "share_with_under_four_bonds": 0.0}, "largest_force_left_ev_angstrom": 0.171, "quench_ps": 13.8, "structure_from_learned_potential": {"lattice_angstrom": [[10.88, 0.0, 0.0], [0.0, 10.88, 0.0], [0.0, 0.0, 33.702]], "sites_fractional": [["Si", 0.0291, 0.0143, 0.4031], ["Si", 0.2381, 0.2197, 0.4068], ["Si", 0.9807, 0.4929, 0.402], ["Si", 0.2668, 0.7828, 0.4044], ["Si", 0.477, 0.9865, 0.4035], ["Si", 0.7733, 0.2868, 0.4071], ["Si", 0.5309, 0.5098, 0.4078], ["Si", 0.7378, 0.7183, 0.4036], ["Si", 0.1314, 0.3744, 0.3676], ["Si", 0.3723, 0.1223, 0.3608], ["Si", 0.1312, 0.8797, 0.3592], ["Si", 0.3779, 0.6235, 0.3692], ["Si", 0.6295, 0.3772, 0.3621], ["Si", 0.8742, 0.1268, 0.3683], ["Si", 0.626, 0.8723, 0.3668], ["Si", 0.8721, 0.6214, 0.3584], ["Si", 0.001, 0.2511, 0.3256], ["Si", 0.252, 0.0024, 0.3197], ["Si", 0.0011, 0.7515, 0.3222], ["Si", 0.2527, 0.5014, 0.3259], ["Si", 0.5011, 0.2506, 0.3233], ["Si", 0.7504, 0.0007, 0.3259], ["Si", 0.4996, 0.7484, 0.3252], ["Si", 0.7483, 0.4979, 0.3201], ["Si", 0.125, 0.125, 0.2825], ["Si", 0.375, 0.375, 0.2825], ["Si", 0.125, 0.625, 0.2825], ["Si", 0.375, 0.875, 0.2825], ["Si", 0.625, 0.125, 0.2825], ["Si", 0.875, 0.375, 0.2825], ["Si", 0.625, 0.625, 0.2825], ["Si", 0.875, 0.875, 0.2825], ["Si", 0.0, 0.0, 0.2421], ["Si", 0.25, 0.25, 0.2421], ["Si", 0.0, 0.5, 0.2421], ["Si", 0.25, 0.75, 0.2421], ["Si", 0.5, 0.0, 0.2421], ["Si", 0.75, 0.25, 0.2421], ["Si", 0.5, 0.5, 0.2421], ["Si", 0.75, 0.75, 0.2421], ["Si", 0.125, 0.375, 0.2018], ["Si", 0.375, 0.125, 0.2018], ["Si", 0.125, 0.875, 0.2018], ["Si", 0.375, 0.625, 0.2018], ["Si", 0.625, 0.375, 0.2018], ["Si", 0.875, 0.125, 0.2018], ["Si", 0.625, 0.875, 0.2018], ["Si", 0.875, 0.625, 0.2018], ["Si", 0.0, 0.25, 0.1614], ["Si", 0.25, 0.0, 0.1614], ["Si", 0.0, 0.75, 0.1614], ["Si", 0.25, 0.5, 0.1614], ["Si", 0.5, 0.25, 0.1614], ["Si", 0.75, 0.0, 0.1614], ["Si", 0.5, 0.75, 0.1614], ["Si", 0.75, 0.5, 0.1614], ["Si", 0.125, 0.125, 0.1211], ["Si", 0.375, 0.375, 0.1211], ["Si", 0.125, 0.625, 0.1211], ["Si", 0.375, 0.875, 0.1211], ["Si", 0.625, 0.125, 0.1211], ["Si", 0.875, 0.375, 0.1211], ["Si", 0.625, 0.625, 0.1211], ["Si", 0.875, 0.875, 0.1211], ["Si", 0.002, 0.0001, 0.0792], ["Si", 0.2539, 0.248, 0.082], ["Si", 0.9991, 0.5028, 0.0807], ["Si", 0.2494, 0.7534, 0.0784], ["Si", 0.5004, 1.0, 0.0796], ["Si", 0.7491, 0.2498, 0.0798], ["Si", 0.5003, 0.5017, 0.0792], ["Si", 0.7522, 0.7475, 0.0812], ["Si", 0.1356, 0.3831, 0.0444], ["Si", 0.3756, 0.1262, 0.0393], ["Si", 0.1287, 0.8795, 0.0356], ["Si", 0.3811, 0.6358, 0.038], ["Si", 0.6257, 0.3718, 0.0384], ["Si", 0.8767, 0.1295, 0.0394], ["Si", 0.6336, 0.8778, 0.0415], ["Si", 0.875, 0.624, 0.0389], ["Si", 0.0249, 0.2476, 0.0055], ["Si", 0.2291, 0.0361, 0.9952], ["Si", 0.9784, 0.7699, 0.9988], ["Si", 0.2755, 0.4857, 0.001], ["Si", 0.4776, 0.2703, 0.998], ["Si", 0.7743, 0.9822, 0.9997], ["Si", 0.5323, 0.7413, 0.9983], ["Si", 0.7285, 0.5177, 0.9986], ["O", 0.7552, 0.5197, 0.6139], ["O", 0.1756, 0.2001, 0.8036], ["O", 0.1204, 0.2177, 0.6991], ["Ta", 0.1102, 0.0509, 0.6932], ["Ta", 0.4352, 0.4294, 0.7364], ["In", 0.2168, 0.9183, 0.8982], ["Ta", 0.7185, 0.5638, 0.9045], ["O", 0.2275, 0.2921, 0.6267], ["O", 0.7429, 0.1357, 0.8681], ["O", 0.179, 0.7552, 0.4419], ["Ta", 0.0469, 0.3124, 0.9134], ["In", 0.2707, 0.8218, 0.7424], ["O", 0.4733, 0.2645, 0.8645], ["In", 0.8122, 0.0155, 0.6431], ["O", 0.6217, 0.4872, 0.5372], ["O", 0.5423, 0.0803, 0.8101], ["O", 0.5814, 0.3399, 0.6028], ["Ta", 0.0982, 0.6334, 0.6886], ["In", 0.9077, 0.8655, 0.7405], ["O", 0.8026, 0.4659, 0.6999], ["O", 0.0835, 0.4781, 0.7128], ["O", 0.3076, 0.9925, 0.796], ["O", 0.4786, 0.5963, 0.7297], ["O", 0.0982, 0.0232, 0.8656], ["O", 0.9656, 0.1516, 0.9199], ["Ta", 0.7606, 0.3887, 0.745], ["O", 0.5869, 0.3632, 0.7278], ["O", 0.6735, 0.2775, 0.7971], ["O", 0.2556, 0.5895, 0.8729], ["O", 0.3744, 0.3776, 0.9902], ["O", 0.9949, 0.9293, 0.4407], ["O", 0.8552, 0.9297, 0.8854], ["In", 0.7267, 0.348, 0.5081], ["O", 0.3796, 0.3544, 0.7826], ["In", 0.575, 0.159, 0.574], ["In", 0.2692, 0.1048, 0.6093], ["O", 0.2785, 0.0233, 0.9493], ["O", 0.2794, 0.6804, 0.7843], ["O", 0.4357, 0.8632, 0.639], ["O", 0.2713, 0.9816, 0.7029], ["O", 0.0276, 0.7055, 0.9586], ["O", 0.4598, 0.8457, 0.7197], ["Ta", 0.8738, 0.585, 0.8055], ["Ta", 0.5981, 0.5297, 0.5888], ["O", 0.517, 0.8004, 0.9546], ["In", 0.8276, 0.3349, 0.6024], ["O", 0.2101, 0.2762, 0.9108], ["O", 0.0876, 0.7493, 0.8786], ["O", 0.1179, 0.8454, 0.8094], ["Ta", 0.1141, 0.0174, 0.8054], ["O", 0.4149, 0.1302, 0.6536], ["In", 0.6047, 0.7415, 0.7464], ["O", 0.1226, 0.1413, 0.9918], ["O", 0.7594, 0.4773, 0.953], ["O", 0.6297, 0.9703, 0.6626], ["O", 0.7072, 0.022, 0.9596], ["O", 0.4448, 0.5253, 0.6218], ["O", 0.0749, 0.7672, 0.727], ["O", 0.1263, 0.1219, 0.4159], ["O", 0.3279, 0.8094, 0.8532], ["Ta", 0.6055, 0.8412, 0.6121], ["O", 0.884, 0.3854, 0.4156], ["O", 0.585, 0.9704, 0.5779], ["O", 0.7497, 0.9711, 0.7621], ["Ta", 0.9176, 0.077, 0.8716], ["O", 0.5079, 0.2145, 0.9549], ["O", 0.7231, 0.5447, 0.7762], ["O", 0.8781, 0.8773, 0.9879], ["Ta", 0.185, 0.685, 0.8306], ["O", 0.9372, 0.9911, 0.6879], ["In", 0.0628, 0.3503, 0.809], ["O", 0.6204, 0.6203, 0.9936], ["Ta", 0.6614, 0.1115, 0.7628], ["Ta", 0.4661, 0.987, 0.6821], ["In", 0.4287, 0.7203, 0.9039], ["O", 0.5853, 0.2247, 0.5163], ["O", 0.974, 0.342, 0.6408], ["O", 0.5469, 0.8817, 0.8776], ["O", 0.1619, 0.5308, 0.6444], ["O", 0.2622, 0.7056, 0.6889], ["O", 0.7547, 0.7153, 0.9241], ["Ta", 0.6436, 0.2632, 0.8521], ["Ta", 0.1213, 0.3714, 0.6639], ["O", 0.9958, 0.7534, 0.5082], ["O", 0.2649, 0.7638, 0.9318], ["O", 0.0599, 0.5528, 0.8154], ["O", 0.7782, 0.2142, 0.7344], ["O", 0.0372, 0.4889, 0.9056], ["O", 0.9905, 0.3334, 0.9678], ["In", 0.7822, 0.634, 0.6682], ["O", 0.3118, 0.2506, 0.446], ["O", 0.7113, 0.3928, 0.8769], ["O", 0.5817, 0.7029, 0.5778], ["O", 0.8896, 0.7408, 0.7896], ["O", 0.7083, 0.2723, 0.4499], ["O", 0.7588, 0.1573, 0.6077], ["O", 0.8268, 0.753, 0.4401], ["O", 0.5533, 0.5842, 0.8953], ["In", 0.4954, 0.2402, 0.4626], ["O", 0.7811, 0.8427, 0.6167], ["O", 0.344, 0.3895, 0.692], ["O", 0.125, 0.0319, 0.6371], ["O", 0.9624, 0.6765, 0.6587], ["O", 0.908, 0.4102, 0.7795], ["O", 0.9831, 0.2852, 0.8603], ["O", 0.6076, 0.6963, 0.6557], ["In", 0.6938, 0.8911, 0.9169], ["O", 0.9482, 0.075, 0.8136], ["Ta", 0.4549, 0.9237, 0.8309], ["In", 0.9464, 0.6778, 0.5735], ["In", 0.4135, 0.3318, 0.6327], ["O", 0.0695, 0.0031, 0.7498], ["O", 0.5315, 0.8168, 0.7974], ["In", 0.4255, 0.6663, 0.6654], ["O", 0.8176, 0.5941, 0.8568], ["O", 0.87, 0.3559, 0.5442], ["O", 0.4999, 0.4284, 0.4455], ["O", 0.3543, 0.0529, 0.8691], ["O", 0.7677, 0.7517, 0.7177], ["O", 0.5302, 0.0684, 0.4384], ["O", 0.0106, 0.5802, 0.4394], ["O", 0.3852, 0.1811, 0.5728], ["In", 0.3643, 0.189, 0.8158], ["In", 0.3729, 0.1762, 0.9156], ["O", 0.6331, 0.6183, 0.4177], ["Ta", 0.002, 0.7546, 0.456], ["Ta", 0.1335, 0.6312, 0.9195], ["O", 0.2232, 0.5352, 0.9595], ["O", 0.3748, 0.8816, 0.4167], ["O", 0.5371, 0.0908, 0.7262]]}, "structure_after_r2scan": {"lattice_angstrom": [[10.88, 0.0, 0.0], [0.0, 10.88, 0.0], [0.0, 0.0, 33.702]], "sites_fractional": [["Si", 0.0298, 0.0123, 0.4051], ["Si", 0.2366, 0.2196, 0.4064], ["Si", 0.9785, 0.4907, 0.4022], ["Si", 0.2661, 0.7815, 0.4054], ["Si", 0.4762, 0.9841, 0.404], ["Si", 0.7713, 0.2852, 0.4087], ["Si", 0.533, 0.5104, 0.4095], ["Si", 0.7391, 0.7184, 0.4037], ["Si", 0.1294, 0.3735, 0.3671], ["Si", 0.3723, 0.1214, 0.3607], ["Si", 0.1293, 0.8778, 0.3601], ["Si", 0.3774, 0.6222, 0.3698], ["Si", 0.6279, 0.3753, 0.3629], ["Si", 0.8737, 0.1252, 0.3694], ["Si", 0.6266, 0.8717, 0.3667], ["Si", 0.8722, 0.6208, 0.3582], ["Si", 0.9994, 0.2497, 0.3262], ["Si", 0.2505, 0.0008, 0.3207], ["Si", 0.0008, 0.7508, 0.3224], ["Si", 0.2525, 0.5008, 0.3262], ["Si", 0.5004, 0.25, 0.3235], ["Si", 0.7504, 0.0007, 0.3262], ["Si", 0.4993, 0.7473, 0.3259], ["Si", 0.7469, 0.4964, 0.321], ["Si", 0.125, 0.125, 0.2825], ["Si", 0.375, 0.375, 0.2825], ["Si", 0.125, 0.625, 0.2825], ["Si", 0.375, 0.875, 0.2825], ["Si", 0.625, 0.125, 0.2825], ["Si", 0.875, 0.375, 0.2825], ["Si", 0.625, 0.625, 0.2825], ["Si", 0.875, 0.875, 0.2825], ["Si", 0.0, 0.0, 0.2421], ["Si", 0.25, 0.25, 0.2421], ["Si", 0.0, 0.5, 0.2421], ["Si", 0.25, 0.75, 0.2421], ["Si", 0.5, 0.0, 0.2421], ["Si", 0.75, 0.25, 0.2421], ["Si", 0.5, 0.5, 0.2421], ["Si", 0.75, 0.75, 0.2421], ["Si", 0.125, 0.375, 0.2018], ["Si", 0.375, 0.125, 0.2018], ["Si", 0.125, 0.875, 0.2018], ["Si", 0.375, 0.625, 0.2018], ["Si", 0.625, 0.375, 0.2018], ["Si", 0.875, 0.125, 0.2018], ["Si", 0.625, 0.875, 0.2018], ["Si", 0.875, 0.625, 0.2018], ["Si", 0.0, 0.25, 0.1614], ["Si", 0.25, 0.0, 0.1614], ["Si", 0.0, 0.75, 0.1614], ["Si", 0.25, 0.5, 0.1614], ["Si", 0.5, 0.25, 0.1614], ["Si", 0.75, 0.0, 0.1614], ["Si", 0.5, 0.75, 0.1614], ["Si", 0.75, 0.5, 0.1614], ["Si", 0.125, 0.125, 0.1211], ["Si", 0.375, 0.375, 0.1211], ["Si", 0.125, 0.625, 0.1211], ["Si", 0.375, 0.875, 0.1211], ["Si", 0.625, 0.125, 0.1211], ["Si", 0.875, 0.375, 0.1211], ["Si", 0.625, 0.625, 0.1211], ["Si", 0.875, 0.875, 0.1211], ["Si", 0.0001, 0.0005, 0.0797], ["Si", 0.2523, 0.2489, 0.082], ["Si", 0.9977, 0.5037, 0.081], ["Si", 0.2477, 0.7535, 0.0789], ["Si", 0.4987, 0.0012, 0.0801], ["Si", 0.7468, 0.2509, 0.0801], ["Si", 0.4987, 0.5017, 0.0793], ["Si", 0.7513, 0.7474, 0.0815], ["Si", 0.1317, 0.3831, 0.0444], ["Si", 0.3721, 0.1248, 0.0392], ["Si", 0.1241, 0.8775, 0.0363], ["Si", 0.3761, 0.6342, 0.0382], ["Si", 0.621, 0.37, 0.038], ["Si", 0.8727, 0.1287, 0.0401], ["Si", 0.6306, 0.8778, 0.0424], ["Si", 0.8718, 0.6222, 0.0387], ["Si", 0.02, 0.2459, 0.007], ["Si", 0.222, 0.0342, 0.9972], ["Si", 0.9723, 0.7701, 0.9997], ["Si", 0.2695, 0.485, 0.0013], ["Si", 0.4703, 0.2697, 0.9981], ["Si", 0.77, 0.9816, 0.001], ["Si", 0.5284, 0.7411, 0.0005], ["Si", 0.7229, 0.5173, 0.9994], ["O", 0.7263, 0.5379, 0.611], ["O", 0.1451, 0.2013, 0.804], ["O", 0.0881, 0.2067, 0.6979], ["Ta", 0.0766, 0.0395, 0.693], ["Ta", 0.4013, 0.4243, 0.7355], ["In", 0.2002, 0.9161, 0.8986], ["Ta", 0.7003, 0.5584, 0.9056], ["O", 0.1876, 0.2853, 0.6259], ["O", 0.7222, 0.1355, 0.8707], ["O", 0.1805, 0.752, 0.4432], ["Ta", 0.0292, 0.308, 0.9141], ["In", 0.2289, 0.8034, 0.7437], ["O", 0.4464, 0.2636, 0.8652], ["In", 0.7732, 0.0112, 0.6437], ["O", 0.5816, 0.4965, 0.54], ["O", 0.5238, 0.0844, 0.8125], ["O", 0.5672, 0.3483, 0.608], ["Ta", 0.0605, 0.6229, 0.687], ["In", 0.8745, 0.8633, 0.7409], ["O", 0.7617, 0.4784, 0.698], ["O", 0.0432, 0.4666, 0.7113], ["O", 0.2847, 0.0065, 0.7996], ["O", 0.45, 0.5888, 0.7271], ["O", 0.0781, 0.013, 0.864], ["O", 0.9542, 0.1441, 0.9201], ["Ta", 0.7295, 0.3952, 0.7428], ["O", 0.5546, 0.358, 0.7304], ["O", 0.6557, 0.2773, 0.7983], ["O", 0.232, 0.5771, 0.8716], ["O", 0.3687, 0.3785, 0.9893], ["O", 0.9982, 0.9279, 0.443], ["O", 0.8356, 0.9269, 0.8855], ["In", 0.6939, 0.3725, 0.5077], ["O", 0.3462, 0.3525, 0.7821], ["In", 0.5579, 0.168, 0.5746], ["In", 0.2441, 0.1016, 0.6123], ["O", 0.2662, 0.0173, 0.9507], ["O", 0.2572, 0.6597, 0.7837], ["O", 0.3982, 0.8604, 0.6403], ["O", 0.2343, 0.9655, 0.7067], ["O", 0.0194, 0.7073, 0.9587], ["O", 0.4237, 0.8305, 0.7202], ["Ta", 0.846, 0.5875, 0.8049], ["Ta", 0.5616, 0.5492, 0.5908], ["O", 0.5093, 0.8043, 0.9571], ["In", 0.7754, 0.3438, 0.6052], ["O", 0.1919, 0.2719, 0.9098], ["O", 0.0742, 0.7467, 0.878], ["O", 0.1112, 0.8408, 0.8043], ["Ta", 0.0928, 0.0163, 0.805], ["O", 0.3675, 0.1203, 0.6605], ["In", 0.5729, 0.7276, 0.7488], ["O", 0.118, 0.1414, 0.9925], ["O", 0.7509, 0.4746, 0.9536], ["O", 0.5891, 0.9718, 0.6629], ["O", 0.7008, 0.0233, 0.9612], ["O", 0.4024, 0.5256, 0.6185], ["O", 0.0343, 0.752, 0.7269], ["O", 0.1282, 0.1198, 0.4169], ["O", 0.3113, 0.8041, 0.8518], ["Ta", 0.5585, 0.8473, 0.611], ["O", 0.8803, 0.386, 0.4163], ["O", 0.5446, 0.979, 0.5779], ["O", 0.73, 0.9808, 0.7636], ["Ta", 0.8958, 0.0752, 0.872], ["O", 0.4975, 0.2125, 0.9547], ["O", 0.691, 0.551, 0.7751], ["O", 0.8732, 0.8773, 0.988], ["Ta", 0.1669, 0.6767, 0.8311], ["O", 0.9045, 0.9825, 0.6866], ["In", 0.0278, 0.349, 0.8093], ["O", 0.6168, 0.6216, 0.9936], ["Ta", 0.637, 0.1163, 0.7636], ["Ta", 0.4307, 0.9815, 0.6872], ["In", 0.4224, 0.7267, 0.9062], ["O", 0.5671, 0.2336, 0.5174], ["O", 0.9283, 0.3329, 0.6414], ["O", 0.5322, 0.8797, 0.8784], ["O", 0.1241, 0.5179, 0.6432], ["O", 0.2246, 0.692, 0.6895], ["O", 0.7376, 0.7117, 0.923], ["Ta", 0.6177, 0.257, 0.8526], ["Ta", 0.0784, 0.3595, 0.6629], ["O", 0.9936, 0.7364, 0.5092], ["O", 0.2534, 0.759, 0.9303], ["O", 0.0304, 0.5539, 0.8152], ["O", 0.7469, 0.2197, 0.7323], ["O", 0.0194, 0.4871, 0.9072], ["O", 0.9796, 0.3277, 0.9688], ["In", 0.7508, 0.6558, 0.6633], ["O", 0.3112, 0.2563, 0.4451], ["O", 0.6808, 0.3891, 0.8771], ["O", 0.532, 0.7169, 0.5745], ["O", 0.8569, 0.7459, 0.7909], ["O", 0.7056, 0.2704, 0.4516], ["O", 0.7332, 0.1542, 0.6067], ["O", 0.8286, 0.7526, 0.4401], ["O", 0.5338, 0.5802, 0.8988], ["In", 0.4937, 0.2382, 0.4607], ["O", 0.7335, 0.8377, 0.6202], ["O", 0.3181, 0.3821, 0.6899], ["O", 0.101, 0.0178, 0.6376], ["O", 0.9344, 0.676, 0.6553], ["O", 0.8765, 0.4155, 0.7779], ["O", 0.9555, 0.2856, 0.8616], ["O", 0.5672, 0.6787, 0.6484], ["In", 0.679, 0.8901, 0.9198], ["O", 0.9266, 0.0758, 0.8147], ["Ta", 0.4352, 0.9255, 0.833], ["In", 0.9587, 0.5829, 0.5627], ["In", 0.3788, 0.3351, 0.6297], ["O", 0.0328, 0.9978, 0.7502], ["O", 0.5096, 0.8215, 0.7976], ["In", 0.3896, 0.6644, 0.6661], ["O", 0.7926, 0.5877, 0.8561], ["O", 0.8329, 0.3825, 0.5474], ["O", 0.5106, 0.4318, 0.449], ["O", 0.3387, 0.0452, 0.8726], ["O", 0.7279, 0.7591, 0.7157], ["O", 0.5288, 0.0645, 0.4395], ["O", 0.0113, 0.5775, 0.4394], ["O", 0.3703, 0.1976, 0.5821], ["In", 0.3355, 0.1929, 0.8176], ["In", 0.3556, 0.1741, 0.9179], ["O", 0.6351, 0.6189, 0.4181], ["Ta", 0.0028, 0.7504, 0.4572], ["Ta", 0.1201, 0.6259, 0.92], ["O", 0.212, 0.5339, 0.9599], ["O", 0.3729, 0.8813, 0.4173], ["O", 0.5061, 0.0812, 0.7296]]}, "definitions": "The barrier for holes is the channel's valence edge less the insulator's, and that for electrons is the insulator's conduction edge less the channel's. By our own rule, the glass's valence edge passes over one filled level for every 20 anions, which in oxides usually puts it 0.2 to 0.7 eV under the highest, and with nitrogen can put it further. Its conduction edge passes over up to as many empty levels that are spread over fewer than ten atoms.", "run_times": ["r²SCAN and HSE06 on the channel's crystal in our DFT code (8 atoms): 26 s on 16 vCPUs (Intel Xeon).", "melt, quench and vibrations of the glass with PET-MAD, 6 runs (108 atoms): 1,815 to 2,124 s each on 4 vCPUs (AMD EPYC).", "r²SCAN relaxation of the glass in our DFT code, 6 runs (108 atoms): 241 to 476 s each on 16 vCPUs (AMD EPYC).", "levels of the glass in our DFT code, once with HSE06 and twice with dielectric-dependent PBE0, 6 runs (108 atoms): 308 to 527 s each on 16 vCPUs (AMD EPYC, Intel Xeon).", "melt and quench of the insulator on the channel with PET-MAD, 10 runs (218 atoms): 458 to 1,276 s each on 16 vCPUs (AMD EPYC, Intel Xeon).", "r²SCAN relaxation of the stack in our DFT code, 10 runs (218 atoms): 118 to 453 s each on 16 vCPUs (AMD EPYC, Intel Xeon)."]}